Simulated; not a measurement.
{"formula": "ZrO2", "space_group": "Pca2_1", "property": "a dopant's or impurity's charge states, levels and formation energy", "of": {"defect": "K on Zr's site"}, "series": ["Guests on Zr's site in ZrO2 (Pca2_1)", "K on Zr's site in different crystals"], "results": {"r²SCAN": {"method": {"name": "r²SCAN supercell at one k-point, searched from several starting structures in PBEsol, with more supplied afterwards, corrected for its size, and set against HSE06's band edges, with the energies of the states that are stable or nearly so from a larger supercell of 192 atoms", "program": "VASP 6.6.1 for the supercells and the alignment of the band edges, and our DFT code for the host's permittivities, gap in HSE06 and competing phases, with our own scripts for the search, the relaxations and the size correction", "known_error": "As it's run here, against 16 measured levels of s and p elements on a site (12 in Si or Ge), this method was 0.09 eV off on average, or 7% of the gap (34% at worst), where guessing mid-gap is 31% off. That passed our mark. It gave no value for 2 more. The tests of the method as it's run here weren't blind: the calculation, and our rules for which values count, were refined after results on those cases had been seen, though nothing was fitted to them. Localised holes have come out as much as 0.8 eV too deep, which for Zn in Ga₂O₃ was 108% of the measured depth. Formation energies were checked only for 8 interstitial 3d metals in Si, and were 0.43 eV (16%) from measured ones on average, and mostly too low.", "formation_energies": "They are VASP's, all lowered by 0.05 eV, which is our DFT code's difference from it on single points at a charge of −3, each with its own elements. That is because VASP's PAW files here are lighter. At a charge of +3 the shifted energy still lies about 0.11 eV above our DFT code's."}, "values": {"host_band_gap_in_HSE06_eV": 5.5, "stable_charges": [3, 1, 0, -1, -2, -3], "further_charges_may_be_stable": true, "transition_levels": [{"charges": "+3/+1", "above_valence_band_eV": 0.74, "below_conduction_band_eV": 4.75}, {"charges": "+1/0", "above_valence_band_eV": 0.87, "below_conduction_band_eV": 4.63}, {"charges": "0/-1", "above_valence_band_eV": 1.12, "below_conduction_band_eV": 4.38}, {"charges": "-1/-2", "rests_on": "the carrier's orbital in the distorted cell without it, which avoids self-interaction", "above_valence_band_eV": 1.43, "below_conduction_band_eV": 4.07}, {"charges": "-2/-3", "rests_on": "the carrier's orbital in the distorted cell without it, which avoids self-interaction", "above_valence_band_eV": 1.59, "below_conduction_band_eV": 3.9, "kind": "hole localised at the defect"}], "formation_energy_with_fermi_level_at_valence_band_top_eV": {"+3": 3.34, "+2": 4.16, "+1": 4.83, "0": 5.7, "-1": 6.82, "-2": 8.24, "-3": 9.84}, "formation_energy_with_fermi_level_in_mid_gap_eV": 1.59, "growth_for_these_energies": {"favours_the_defect": "most", "chemical_potentials_from_elements_at_0_K_eV": {"K": -2.23, "Zr": -8.99}, "in_equilibrium_with": ["O₂ gas at 1000 K and 1 bar", "solid K₄Zr₅O₁₂ from the Materials Project"]}, "unpaired_electrons": {"+3": 0, "+1": 0, "0": 1, "-1": 0, "-2": 1, "-3": 0}, "capture_of_a_carrier": {"charge_before": -2, "captures": "electron", "zero_phonon_line_eV": 3.9, "relaxation_energy_eV": 1.36, "mean_phonon_energy_meV": 63, "huang_rhys_factor": 21.6, "classical_barrier_to_nonradiative_capture_eV": 1.2, "emission_peak_if_radiative_eV": 2.55, "emission_width_at_300_K_eV": 0.75}}, "bader_charges": {"method": "Bader's partition of r²SCAN's density in our DFT code, on VASP's structures and spins, in units of e. They are usually much smaller than formal charges.", "by_the_cell's_charge": {"+3": {"guest": 0.83, "atom_that_it_replaces": 2.69, "nearest_neighbours": [{"element": "O", "count": 9, "mean_charge": -1.05, "in_the_perfect_crystal": -1.35}]}, "+1": {"guest": 0.83, "atom_that_it_replaces": 2.69, "nearest_neighbours": [{"element": "O", "count": 9, "mean_charge": -1.11, "in_the_perfect_crystal": -1.35}]}, "0": {"guest": 0.83, "atom_that_it_replaces": 2.69, "nearest_neighbours": [{"element": "O", "count": 8, "mean_charge": -1.2, "in_the_perfect_crystal": -1.35}]}, "−1": {"guest": 0.82, "atom_that_it_replaces": 2.69, "nearest_neighbours": [{"element": "O", "count": 7, "mean_charge": -1.22, "in_the_perfect_crystal": -1.35}]}, "−3": {"guest": 0.8, "atom_that_it_replaces": 2.69, "nearest_neighbours": [{"element": "O", "count": 7, "mean_charge": -1.31, "in_the_perfect_crystal": -1.35}]}}}, "second_code": {"method": "Our DFT code repeated the stable states in r²SCAN as single points on VASP's structures and spins, with its own PAW files and its own energies of the elements. It then searched each for a lower electronic state, with the spin free and the atoms held. The structures, the band edges, any change in a larger supercell and any hydrogen-like estimate are taken from the first calculation, so those aren't checked. For a localised carrier only the closed shell at its structure was repeated, since its energy is taken from that.", "levels_above_valence_band": {"(+3/+1)": {"VASP_eV": 0.74, "dft_eV": 0.76, "difference_as_percent_of_the_gap": 0.3}, "(+1/0)": {"VASP_eV": 0.87, "dft_eV": 0.92, "difference_as_percent_of_the_gap": 0.8}, "(0/−1)": {"VASP_eV": 1.12, "dft_eV": 1.12, "difference_as_percent_of_the_gap": 0.0}, "(−1/−2)": {"VASP_eV": 1.43, "dft_eV": 1.47, "difference_as_percent_of_the_gap": 0.8}, "(−2/−3)": {"VASP_eV": 1.59, "dft_eV": 1.58, "difference_as_percent_of_the_gap": -0.3}}, "formation_energy_from_the_elements_in_mid_gap": {"VASP_eV": 8.4, "dft_eV": 8.36, "difference_as_percent": -0.5}, "search_by_charge": {"+3": "It found no state more than 0.05 eV lower.", "+1": "It found no state more than 0.05 eV lower.", "0": "It found no state more than 0.05 eV lower.", "−1": "It found no state more than 0.05 eV lower.", "−3": "It found no state more than 0.05 eV lower."}}, "g0w0": {"method": "Our DFT code ran G₀W₀ from r²SCAN, without spin–orbit coupling, on the host's own cell, with a k-mesh of 3×3×3, and on the defect's closed shells, with the supercell's 96 sites and one k-point. A closed shell's quasiparticle gives the level with the atoms held, and our own code corrects that for the cell's size, taking its charge as a point. VASP's energy of the relaxation that follows is added where an electron leaves, and subtracted where one arrives. A level that takes several electrons at once is the mean of its steps. These levels weren't converged in the cell's size or checked against measurements, and a d or f level can depend strongly on the functional from which G₀W₀ starts.", "host's_gap_eV": 5.74, "levels": {"(+3/+1)": {"r²SCAN's_level_as_percent_of_HSE06's_gap": 14, "no_value_in_G₀W₀": "Some of the charge went to a band."}, "(+1/0)": {"r²SCAN's_level_as_percent_of_HSE06's_gap": 16, "G₀W₀'s_level_above_its_valence_band_eV": 1.29, "as_percent_of_its_gap": 23, "steps": [{"from_charge": 1, "to_charge": 0, "G₀W₀'s_level_with_the_atoms_held_eV": 5.29, "r²SCAN's_relaxation_energy_eV": 3.71, "change_in_a_larger_supercell_eV": -0.28}]}, "(0/−1)": {"r²SCAN's_level_as_percent_of_HSE06's_gap": 20, "no_value_in_G₀W₀": "Some of the charge went to a band."}}}}, "HSE06": {"method": {"name": "HSE06 supercell at one k-point, with the atoms relaxed from where r²SCAN left them after a search in PBEsol, and also from where the other hybrid did, and from the structures that were supplied afterwards, and corrected for its size, with r²SCAN's changes of energy in a larger supercell of 192 atoms", "program": "Our DFT code, after the semilocal runs in VASP 6.6.1, with our own scripts for the search, the relaxations and the size correction", "known_error": "As it's run here, against 18 measured levels of s and p elements on a site (13 in Si or Ge), this method was 0.08 eV off on average, or 9% of the gap (36% at worst), and mostly too high, where guessing mid-gap is 32% off. That passed our mark. The tests of the method as it's run here weren't blind: the calculation, and our rules for which values count, were refined after results on those cases had been seen, though nothing was fitted to them. It usually binds a localised hole less deeply than the study in r²SCAN does."}, "values": {"host_band_gap_eV": 5.53, "stable_charges": [3, 1, -1, -3], "transition_levels": [{"charges": "+3/+1", "above_valence_band_eV": 0.89, "below_conduction_band_eV": 4.64}, {"charges": "+1/-1", "above_valence_band_eV": 1.18, "below_conduction_band_eV": 4.34}, {"charges": "-1/-3", "above_valence_band_eV": 1.64, "below_conduction_band_eV": 3.89}], "further_charges_may_be_stable": true}}, "DD-RSH-CAM": {"method": {"name": "DD-RSH-CAM supercell at one k-point, with the atoms relaxed from where r²SCAN left them after a search in PBEsol, and also from where the other hybrid did, and from the structures that were supplied afterwards, and corrected for its size, with r²SCAN's changes of energy in a larger supercell of 192 atoms", "program": "Our DFT code, after the semilocal runs in VASP 6.6.1, with our own scripts for the search, the relaxations and the size correction", "known_error": "As it's run here, against 16 measured levels of s and p elements on a site (13 in Si or Ge), this method was 0.10 eV off on average, or 10% of the gap (42% at worst), and mostly too high, where guessing mid-gap is 31% off. That passed our mark. It gave no value for 2 more. The tests of the method as it's run here weren't blind: the calculation, and our rules for which values count, were refined after results on those cases had been seen, though nothing was fitted to them. Localised holes have come out over 1 eV too deep, which for Li in MgO is over 150% of the measured depth."}, "values": {"host_band_gap_eV": 6.48, "stable_charges": [3, 1, -1, -3], "further_charges_may_be_stable": true, "transition_levels": [{"charges": "+3/+1", "above_valence_band_eV": 1.58, "below_conduction_band_eV": 4.89}, {"charges": "+1/-1", "above_valence_band_eV": 1.85, "below_conduction_band_eV": 4.63}, {"charges": "-1/-3", "above_valence_band_eV": 2.3, "below_conduction_band_eV": 4.18}]}}}, "formation_energy_from_the_elements_in_mid_gap": {"about": "The guest comes from its element at 0 K, and any atom that it replaces returns to its own, so no compound limits their chemical potentials. The Fermi level is in the middle of HSE06's gap, and each method has its own lowest charge there. The elements have r²SCAN's structures and magnetic orders in each method, but for weak moments and moves worth under 0.05 eV, and any change that r²SCAN found in a larger supercell is added in each. Unless it's noted otherwise, the r²SCAN and rev-vdW-DF2 values are VASP's, shifted by our DFT code's difference from it on single points in r²SCAN. The HSE06 value comes from the same code and supercells as its levels, with no dispersion forces. The rev-vdW-DF2 value comes from single points in VASP on r²SCAN's structures and spins, at each charge within 0.5 eV of the lowest in r²SCAN. HSE06's and rev-vdW-DF2's formation energies haven't been checked against measurements. HSE06's value rests on elemental Zr, and a hybrid is poorly suited to a metal with partly filled d bands.", "r²SCAN": {"program": "VASP, shifted towards our DFT code", "charge": -3, "energy_eV": 8.36}, "HSE06": {"program": "our DFT code", "charge": -3, "energy_eV": 8.52, "by_charge_with_fermi_level_at_valence_band_top_eV": {"+3": 9.39, "+1": 11.17, "−1": 13.53, "−3": 16.81}}, "rev-vdW-DF2": {"program": "VASP, shifted towards our DFT code", "charge": -3, "energy_eV": 7.59}, "agreement": {"on_the_sign": "they agree", "spread_eV": 0.93, "spread_as_percent_of_the_mean_size": 11}}, "explaining_quantities": {"about": "These are for the first supercell, and the charges that came out stable, except those whose energy is only an estimate. Each functional relaxes from the last one's structure, and stops once it's predicted to gain under 8 meV more (16 in r²SCAN, after its first step), so distances may be a few hundredths of an Å off its own minimum, or still the last one's. One k-point can split bonds that should be equal, by as much as 6% for a soft centre in a narrow gap, and so a splitting of that size doesn't show a real distortion. A guest's move off its site may be false too. Orbitals are Kohn–Sham ones at the supercell's one k-point, which misses the band edges, and count from that functional's own valence-band top with no correction for the cell's charge, so they aren't transition levels. The nearest atoms needn't all be bonded.", "host_band_edges_on_r²SCAN's_structure_with_the_mean_potentials_aligned": {"r²SCAN": {"valence_band_top_eV": 0.0, "conduction_band_bottom_eV": 4.39}, "HSE06": {"valence_band_top_eV": -0.73, "conduction_band_bottom_eV": 4.77}}, "host_static_permittivity_in_r²SCAN_principal_values": [21.9, 27.6, 28.1], "r²SCAN": {"moments_and_shares": "within VASP's atomic spheres", "nearest_atoms_of_the_replaced_atom_Å": {"O": [2.04, 2.13, 2.14, 2.16, 2.16, 2.26, 2.26]}, "by_charge": {"+3": {"nearest_atoms_Å": {"O": [2.42, 2.51, 2.6, 2.6, 2.79, 2.89, 2.9, 2.91]}, "guest_off_its_site_Å": 0.65, "largest_move_of_a_host_atom_Å": 1.25, "the_cell's_moment_μB": 0, "highest_filled_orbital": {"eV": 0.06, "percent_on_the_guest": 0}, "lowest_empty_orbital": {"eV": 3.75, "percent_on_the_guest": 2}}, "+1": {"nearest_atoms_Å": {"O": [2.43, 2.48, 2.51, 2.51, 2.68, 2.68, 2.79, 2.83, 2.84]}, "guest_off_its_site_Å": 0.5, "largest_move_of_a_host_atom_Å": 1.3, "the_cell's_moment_μB": 0, "highest_filled_orbital": {"eV": 0.07, "percent_on_the_guest": 1}, "lowest_empty_orbital": {"eV": 3.8, "percent_on_the_guest": 1}}, "0": {"nearest_atoms_Å": {"O": [2.39, 2.52, 2.57, 2.65, 2.7, 2.71, 2.8]}, "guest_off_its_site_Å": 0.42, "largest_move_of_a_host_atom_Å": 0.95, "the_cell's_moment_μB": 1, "moment_on_the_guest_μB": 0.01, "highest_filled_orbital": {"eV": -0.04, "percent_on_the_guest": 0}, "lowest_empty_orbital": {"eV": 1.1, "percent_on_the_guest": 2}}, "-1": {"nearest_atoms_Å": {"O": [2.39, 2.42, 2.48, 2.5, 2.52, 2.64, 2.65, 2.95]}, "guest_off_its_site_Å": 0.36, "largest_move_of_a_host_atom_Å": 0.83, "the_cell's_moment_μB": 0, "highest_filled_orbital": {"eV": 0.0, "percent_on_the_guest": 0}, "lowest_empty_orbital": {"eV": 3.51, "percent_on_the_guest": 4}}, "-2": {"nearest_atoms_Å": {"O": [2.3, 2.36, 2.43, 2.49, 2.52, 2.53, 2.54]}, "guest_off_its_site_Å": 0.16, "largest_move_of_a_host_atom_Å": 0.48, "percent_of_the_trapped_carrier_on_the_guest": 6}, "-3": {"no_atom_moved_in_this_functional": true, "nearest_atoms_Å": {"O": [2.29, 2.35, 2.45, 2.5, 2.5, 2.51, 2.52]}, "guest_off_its_site_Å": 0.09, "largest_move_of_a_host_atom_Å": 0.43, "the_cell's_moment_μB": 0, "highest_filled_orbital": {"eV": 0.12, "percent_on_the_guest": 3}, "lowest_empty_orbital": {"eV": 4.47, "percent_on_the_guest": 0}}}}, "HSE06": {"moments_and_shares": "Hirshfeld's and Voronoi's, in our DFT code", "nearest_atoms_of_the_replaced_atom_Å": {"O": [2.04, 2.13, 2.13, 2.15, 2.16, 2.26, 2.29]}, "by_charge": {"+3": {"nearest_atoms_Å": {"O": [2.46, 2.53, 2.62, 2.65, 2.8, 2.9, 2.92, 2.94]}, "guest_off_its_site_Å": 0.63, "largest_move_of_a_host_atom_Å": 1.31, "the_cell's_moment_μB": 0, "highest_filled_orbital": {"eV": 0.11, "percent_on_the_guest": 0}, "lowest_empty_orbital": {"eV": 5.44, "percent_on_the_guest": 1}}, "+1": {"nearest_atoms_Å": {"O": [2.49, 2.51, 2.52, 2.69, 2.69, 2.8, 2.8, 2.91]}, "guest_off_its_site_Å": 0.48, "largest_move_of_a_host_atom_Å": 1.34, "the_cell's_moment_μB": 0, "highest_filled_orbital": {"eV": 0.12, "percent_on_the_guest": 1}, "lowest_empty_orbital": {"eV": 5.41, "percent_on_the_guest": 0}}, "-1": {"nearest_atoms_Å": {"O": [2.52, 2.52, 2.53, 2.65, 2.67, 2.92]}, "guest_off_its_site_Å": 0.37, "largest_move_of_a_host_atom_Å": 0.89, "the_cell's_moment_μB": 0, "highest_filled_orbital": {"eV": 0.0, "percent_on_the_guest": 0}, "lowest_empty_orbital": {"eV": 5.42, "percent_on_the_guest": 2}}, "-3": {"nearest_atoms_Å": {"O": [2.31, 2.37, 2.46, 2.5, 2.51, 2.51, 2.53]}, "guest_off_its_site_Å": 0.09, "largest_move_of_a_host_atom_Å": 0.43, "the_cell's_moment_μB": 0, "highest_filled_orbital": {"eV": 0.07, "percent_on_the_guest": 2}, "lowest_empty_orbital": {"eV": 5.6, "percent_on_the_guest": 0}}}}, "DD-RSH-CAM": {"moments_and_shares": "Hirshfeld's and Voronoi's, in our DFT code", "nearest_atoms_of_the_replaced_atom_Å": {"O": [2.04, 2.12, 2.12, 2.13, 2.17, 2.26, 2.32]}, "by_charge": {"+3": {"nearest_atoms_Å": {"O": [2.45, 2.55, 2.62, 2.68, 2.78, 2.9, 2.96, 2.98]}, "guest_off_its_site_Å": 0.62, "largest_move_of_a_host_atom_Å": 1.33, "the_cell's_moment_μB": 0, "highest_filled_orbital": {"eV": 0.06, "percent_on_the_guest": 0}, "lowest_empty_orbital": {"eV": 6.47, "percent_on_the_guest": 1}}, "+1": {"nearest_atoms_Å": {"O": [2.49, 2.5, 2.54, 2.67, 2.69, 2.78, 2.78, 2.96]}, "guest_off_its_site_Å": 0.45, "largest_move_of_a_host_atom_Å": 1.37, "the_cell's_moment_μB": 0, "highest_filled_orbital": {"eV": 0.07, "percent_on_the_guest": 0}, "lowest_empty_orbital": {"eV": 6.38, "percent_on_the_guest": 0}}, "-1": {"nearest_atoms_Å": {"O": [2.45, 2.5, 2.54, 2.57, 2.64, 2.68, 2.88]}, "guest_off_its_site_Å": 0.36, "largest_move_of_a_host_atom_Å": 0.92, "the_cell's_moment_μB": 0, "highest_filled_orbital": {"eV": 0.01, "percent_on_the_guest": 0}, "lowest_empty_orbital": {"eV": 6.48, "percent_on_the_guest": 1}}, "-3": {"nearest_atoms_Å": {"O": [2.3, 2.37, 2.47, 2.48, 2.5, 2.51, 2.56]}, "guest_off_its_site_Å": 0.1, "largest_move_of_a_host_atom_Å": 0.43, "the_cell's_moment_μB": 0, "highest_filled_orbital": {"eV": 0.03, "percent_on_the_guest": 1}, "lowest_empty_orbital": {"eV": 6.54, "percent_on_the_guest": 0}}}}}, "structure": {"host": {"relaxed_in": "r²SCAN", "relaxed_by": "our DFT code", "cell": {"a": 5.286, "b": 5.072, "c": 5.097}, "sites": [["Zr", "4a", 0.0306, 0.2335, 0], ["O", "4a", 0.1342, 0.4323, 0.3583], ["O", "4a", 0.2294, 0.9637, 0.7512]], "starting_structure": "a calculated one from the Materials Project"}, "defect_in_r²SCAN": {"supercell_vectors_Å": [[10.572, 0.0, 0.0], [5.286, -10.144, 0.0], [5.286, 0.0, -10.195]], "the_16_nearest_atoms_from_the_guest_by_charge_Å": {"+3": [["O", -0.05, -1.81, 1.6], ["O", 1.06, 0.88, 2.01], ["O", -1.64, -1.67, -0.92], ["O", 1.35, -1.98, -1.01], ["O", -1.39, 2.1, -0.65], ["O", -1.73, 0.87, 2.0], ["O", 0.72, 0.44, -2.76], ["O", 2.8, 0.57, -0.49], ["O", 1.43, -1.91, 1.68], ["Zr", -0.15, 2.19, -2.36], ["O", 1.09, 2.97, -0.77], ["Zr", 2.53, -0.67, -2.3], ["Zr", -0.2, -2.86, -2.1], ["Zr", -2.96, 1.91, 0.72], ["Zr", 2.67, 2.32, 0.64], ["O", -3.58, 0.42, -0.53]], "+1": [["O", -1.27, -1.5, 1.43], ["O", 2.21, 0.78, -0.8], ["O", 1.05, 0.84, 2.12], ["O", -1.45, -1.59, -1.29], ["O", 1.42, 2.05, -0.99], ["O", 1.47, -1.84, -1.28], ["O", 1.58, -1.79, 1.46], ["O", -1.65, 1.21, 1.96], ["O", -1.18, 2.42, -0.91], ["O", -3.1, 0.51, -0.63], ["O", 0.87, 0.55, -3.18], ["Zr", -0.03, 2.25, -2.67], ["Zr", -2.74, 2.13, 0.5], ["Zr", -0.02, 2.37, 2.69], ["Zr", -0.02, -2.7, -2.41], ["Zr", -2.38, -2.78, 0.11]], "0": [["O", -1.33, -1.46, 1.36], ["O", 2.1, 0.78, -0.88], ["O", -1.49, -1.48, -1.39], ["O", -1.03, 2.2, -0.84], ["O", 1.51, -1.72, 1.33], ["O", 1.42, -1.86, -1.36], ["O", 0.8, 0.61, 2.52], ["O", -1.71, 1.25, 1.84], ["O", -3.22, 0.55, -0.77], ["O", 0.79, 0.67, -3.34], ["Zr", -2.81, 2.16, 0.34], ["Zr", 2.54, -0.37, -2.52], ["Zr", 0.01, 2.39, -2.72], ["Zr", -2.42, -2.7, -0.01], ["Zr", -0.16, 2.47, 2.65], ["Zr", -0.1, -2.65, -2.5]], "-1": [["O", -1.35, -1.39, 1.4], ["O", 2.07, 0.88, -0.89], ["O", -0.91, 2.2, -0.71], ["O", -1.53, -1.44, -1.36], ["O", 0.84, 0.79, 2.25], ["O", 1.4, -1.8, -1.33], ["O", 1.49, -1.7, 1.38], ["O", -1.8, 1.35, 1.91], ["O", -3.22, 0.62, -0.71], ["O", 0.77, 0.71, -3.3], ["Zr", 2.52, -0.32, -2.5], ["Zr", -2.77, 2.25, 0.34], ["Zr", -0.12, -2.6, -2.47], ["Zr", 2.48, -0.3, 2.59], ["Zr", -2.45, -2.64, 0.04], ["Zr", -0.12, 2.46, 2.64]], "-2": [["O", -0.76, 2.06, -0.7], ["O", -1.46, -1.24, 1.38], ["O", 2.03, 1.01, -0.88], ["O", -1.63, -1.28, -1.39], ["O", 0.68, 0.89, 2.26], ["O", 1.41, -1.59, 1.37], ["O", 1.33, -1.66, -1.39], ["O", -1.99, 1.58, 1.83], ["O", 0.64, 0.9, -3.29], ["O", -3.31, 0.85, -0.68], ["Zr", 2.39, -0.14, 2.56], ["Zr", 2.42, -0.13, -2.54], ["Zr", -0.22, -2.43, -2.52], ["Zr", -0.23, -2.45, 2.52], ["Zr", -2.56, -2.48, 0.01], ["Zr", 2.71, -2.44, -0.01]], "-3": [["O", -0.9, 1.91, -0.87], ["O", -1.5, -1.2, 1.36], ["O", 1.98, 1.08, -0.94], ["O", 1.39, -1.56, 1.37], ["O", 0.66, 0.96, 2.21], ["O", 1.29, -1.6, -1.43], ["O", -1.68, -1.23, -1.42], ["O", -2.02, 1.63, 1.78], ["Zr", 2.35, -0.08, 2.54], ["Zr", -0.27, -2.41, 2.5], ["Zr", -0.26, -2.38, -2.55], ["Zr", 2.36, -0.06, -2.59], ["Zr", -2.6, -2.42, -0.02], ["O", 0.61, 0.98, -3.38], ["Zr", 2.67, -2.38, -0.05], ["O", -0.8, -3.45, -0.74]]}}}, "notes": {"on all the methods": ["Charges from +3 to −3 were calculated, in a supercell of 96 atoms whose images lie 10.6 Å apart. There, at one mean-value k-point, away from Γ, VASP relaxed 178 defect structures with PBEsol, and then, with r²SCAN, the best at each charge that the defect held. A relaxation stops, often at its first step in the second functional, once it is predicted to gain under 4 meV more in the first or 8 meV in the second (16 after its first step), and that gain is counted. One that runs out of steps may have up to 50 meV left. The size correction (after Kumagai and Oba) uses a static permittivity of 22 to 28 by axis. Of the structures in PBEsol, 68 began from random distortions, at charges of +3, +2, +1, 0, −1, −2 and −3, and 33 of these came to no usable end. Where PBEsol left other forms near the best there, the lowest few were relaxed in r²SCAN too. Next, eight in PBEsol began from the best structure of a nearby charge. Last, at +1, 16 in PBEsol began with two of the host's O atoms joined, which led to a lower state at a charge of +1. That stage, with its finds carried to nearby charges, lowered the first supercell's own state by 0.47 eV at +1. Since the first supercell's size can decide between close structures, one more of them, at a charge of +3, was relaxed in r²SCAN in a larger one too. No clearly lower state came of that. After all that, one more structure was supplied, since other runs of ours suggested a lower state or a further stable charge. At +2 there was one that we had relaxed from one of this search's own, whose holes were spread in PBEsol. That one was relaxed in r²SCAN in the first supercell and, if it was sound there, in the larger one, which decides. That lowered r²SCAN's own state by 0.15 eV at +2. No such find was supplied at other charges, whose changes in the larger supercell stay as they were.", "This K has no valence electron left to give once the defect's charge is −3, so at −1, +1 and +3 the further holes are on the host's atoms.", "Only the nearest neighbours are listed, so longer bonds may be left out.", "Every value leaves out spin–orbit coupling, which in r²SCAN hardly changes the host's gap.", "The host was relaxed with its symmetry kept. On a coarser k-mesh that both codes took, VASP's gap with the supercell's PAW files differs from our DFT code's in HSE06 by +0.004 eV (+0.1%), and in DD-RSH-CAM by +0.013 eV (+0.2%).", "DD-RSH-CAM's share of exact exchange comes from the electronic permittivity in r²SCAN, and wasn't made self-consistent. Fitted to the screening in the random-phase approximation on r²SCAN's bands, its inverse range is 1.49 Å⁻¹.", "The search can still miss a lower structure. In 91 settled defects of a random sample, twelve further random starting structures at each charge that they held lowered the least energy at some Fermi level by over 0.1 eV in 11, in r²SCAN's first supercell. The median of those falls was 0.4 eV (17% of the gap), and the largest 1.9 eV. Counting unstable charges too, 27 of 424 states fell by over 0.1 eV. This record's values include no such further random structures.", "At a charge of +1, the search's last stage replaced its earlier state, for a gain of under 0.5 eV. That earlier state could still be the lower in a larger supercell or a hybrid.", "To scale any error here, 0.1 eV is 1.8% of this crystal's gap in HSE06. The tests and other runs of ours that the methods' notes cite mostly used earlier builds of the programs."], "on r²SCAN": ["Aligned by the mean electrostatic potential, HSE06's valence-band top lies 0.73 eV below r²SCAN's, and its conduction-band bottom 0.38 eV above r²SCAN's, whose gap is 4.39 eV with the supercell's settings. Unless it is said below, a deep level stays put while those edges move, so its depth changes by that edge's shift.", "With r²SCAN, VASP also relaxed the states that are stable or nearly so in a larger supercell, of 192 atoms whose images lie 14.4 Å apart, and corrected them likewise. That changed their energies by +0.10 eV at +3, +0.36 eV at +2, +0.22 eV at +1, −0.06 eV at 0, −0.02 eV at −1, −0.03 eV at −2, −0.06 eV at −2 with the hole trapped and −0.08 eV at −3. The results include those changes, while the structures and the relaxation that follows a capture are the first cell's. Any other charge takes the change of the nearest one that was repeated without a trapped carrier. Counting from the valence-band top, the first cell alone gave (+3/+2) at 0.56 eV; (+2/+1) at 0.81 eV; (+1/−1) at 1.11 eV; (−1/−2) at 1.47 eV; (−2/−3) at 1.62 eV. A still larger cell might move (+1/0) by up to as much again, either way.", "The level (+3/+1) takes more than one electron at once, but there the charge +2 lies 0.08 eV higher, so near that a negative U isn't shown. At the level (−2/−3) the hole is localised on a single O (one with 1 K and 2 Zr neighbours). Its energy is taken from the orbital that it empties, in the distorted cell with that orbital filled, since r²SCAN would spread it out, and moves with the valence-band top from r²SCAN to HSE06.", "At a charge of −3, it has 7 O at 2.29 to 2.52 Å, where Zr had 7 O at 2.04 to 2.27 Å. At a charge of −1, it has 7 O at 2.39 to 2.65 Å, where Zr had 7 O at 2.04 to 2.27 Å, and lies 0.4 Å off the site, and one O atom has moved 0.8 Å away from the defect's site, and two O have formed a bond of 1.50 Å. At a charge of 0, with one unpaired electron and 85% of the atoms' spin on two O, it has 8 O at 2.39 to 2.80 Å, where Zr had 7 O at 2.04 to 2.27 Å, and lies 0.4 Å off the site, and one O atom has moved 0.9 Å away from the defect's site, and two O have formed a bond of 1.50 Å. At a charge of +1, it has 9 O at 2.43 to 2.84 Å, where Zr had 7 O at 2.04 to 2.27 Å, and lies 0.5 Å off the site, and 2 O atoms have moved 1.3 Å off their sites, and two O have formed a bond of 1.49 Å. At a charge of +3, it has 9 O at 2.42 to 2.91 Å, where Zr had 7 O at 2.04 to 2.27 Å, and lies 0.6 Å off the site, and 3 O atoms have moved 0.9 to 1.3 Å off their sites, and two O have formed a bond of 1.48 Å. At a charge of −2 the defect has the localised hole. 57% of its orbital is on one O, with 22% on another O and 6% on one K nearby. The first O's 2 bonds to Zr, of 1.98 Å, lengthen by between 0.10 and 0.14 Å, and its bond to K, of 2.29 Å, lengthens by 0.01 Å. The O moves 0.27 Å relative to those neighbours.", "At a charge of −2 the defect can capture an electron from the conduction-band bottom, which frees 3.90 eV. The atoms then move, by 2.6 amu^½ Å in mass-weighted distance, and give 1.36 eV to phonons, so the emission peaks at 2.55 eV. Of that relaxation, 0.27 eV is the correction for the cell's size, mostly for the ions' polarisation beyond it. The motion and its forces are only those within the cell. By the forces that set off that motion, the phonons' mean energy is 63 meV, and so the Huang–Rhys factor is 22. That makes the band 0.69 eV wide at half its height in the cold, and 0.75 eV at 300 K. The two states' parabolas cross 1.2 eV up, which is the classical barrier to capture without light. Any error in HSE06's gap passes into these energies. Stiff modes rule the phonons' mean energy, so the Huang–Rhys factor is a lower bound. The electron is taken from its band's edge, though by this method it first traps itself in this crystal, by perhaps 0.28 eV, which would lower the zero-phonon line by as much. In our tests of an earlier version of this method in GaN, emission peaks were 0.15 to 0.9 eV too low, or 4 to 26% of its gap.", "By this method a hole also traps itself in the perfect crystal, by 0.52 eV, so no more than the rest of its depth binds it to the defect.", "O₂ is taken as no richer than at 1000 K and 1 bar, and all else is at 0 K. With the Fermi level less than 2.22 eV below the conduction-band bottom its energy is below zero, so it would form until it had pushed the Fermi level back.", "The charge −2 is stable by only 0.08 eV, which is within this method's error, so it may not be stable at all. HSE06 often makes so wide a gap too narrow, by a few tenths of an eV or, in the widest, by over 2 eV, so levels may lie further from one edge or both than is given, and one just inside the true gap may be missed. The edges' error also passes into the formation energies of charged states, and of those with a shallow or localised carrier.", "At a charge of +3, some of the holes are in a bond between the host's own O atoms. In r²SCAN the lowest such bond that we found in the perfect crystal, calculated likewise, has its own level (+2/0) 0.56 eV above the valence-band top. To move two of the defect's holes into one far away would cost 0.37 eV at +3. The perfect crystal wasn't tried with several such bonds, which may attract each other, so a level at which a second one forms may still be the host's.", "The chemical potentials rest on energies at 0 K in r²SCAN, by our DFT code, of the elements, the host and any competing phases, each relaxed within its symmetry and searched for lower magnetic states in small cells. Those phases were picked from lists of known and predicted crystals by earlier calculations and learned potentials' estimates, so one may have been missed. Unmeasured cells that seem to be only the host with a little of the guest weren't counted.", "Between the charges +3 and +1 this K's Bader charge changes by only 0.01 e, so the carriers that make that difference probably lie mostly on the host's atoms.", "Between the charges +1 and 0 this K's Bader charge changes by only 0.01 e, so the carriers that make that difference probably lie mostly on the host's atoms.", "Between the charges 0 and −1 this K's Bader charge changes by only 0.01 e, so the carriers that make that difference probably lie mostly on the host's atoms.", "Between the charges −1 and −3 this K's Bader charge changes by only 0.02 e, so the carriers that make that difference probably lie mostly on the host's atoms."], "on HSE06": ["Our DFT code then relaxed the perfect cell and ten of the defect's structures in HSE06, on the same lattice. The perfect cell's atoms moved by up to 0.02 Å, which gained 0.05 eV, and the defect's structures were given the same moves beforehand. The valence-band top and the gap of 5.53 eV are HSE06's by our DFT code for the crystal's own cell, whose atoms were relaxed likewise, but on a k-mesh and with its symmetry kept. That widened the gap by 0.03 eV.", "At each structure's end our DFT code searched for a lower electronic state, with the net spin free. The atoms were held in that search, so it can miss a state that is lower only once they have moved. For the states that count it found none more than 0.03 eV lower.", "At a charge of +2 the defect was also relaxed from the structure and spin that it has in DD-RSH-CAM, which gave no clearly lower state that it holds tightly. Last, this hybrid relaxed the defect straight from each supplied structure. At +2 that gave the state that counts, whose gain on relaxing is from there.", "With r²SCAN, VASP also relaxed the states that are stable or nearly so in a larger supercell, of 192 atoms whose images lie 14.4 Å apart, and corrected them likewise. That changed their energies by +0.10 eV at +3, +0.36 eV at +2, +0.22 eV at +1, −0.06 eV at 0, −0.02 eV at −1, −0.06 eV at −2 and −0.08 eV at −3. HSE06 wasn't run in that cell, and its energies at those charges are given the same changes. A still larger cell might move a level by up to as much again, either way. Any other charge takes the change of the nearest one that was repeated without a trapped carrier. Where its own hole is spread and not trapped, that state takes the change of the one without it.", "As the Fermi level rises through the gap, the defect's charge goes from +3 to +1, then −1, then −3. (+3/+1) lies 0.89 eV above the valence-band top and 4.64 eV below the conduction-band bottom. It takes more than one electron at once (negative U), and there the charge +2 lies 0.23 eV higher. (+1/−1) lies 1.18 eV above the valence-band top and 4.34 eV below the conduction-band bottom. It takes more than one electron at once (negative U), and there the charge 0 lies 0.11 eV higher. (−1/−3) lies 1.64 eV above the valence-band top and 3.89 eV below the conduction-band bottom. It takes more than one electron at once (negative U), and there the charge −2 lies 0.17 eV higher.", "Counting from the valence-band top, the study from r²SCAN's energies, in HSE06's gap of 5.50 eV on r²SCAN's structure, has (+3/+1) at 0.74 eV; (+1/0) at 0.87 eV; (0/−1) at 1.12 eV; (−1/−2) at 1.43 eV; (−2/−3) at 1.59 eV. That study's energy at a charge of −2 isn't plain r²SCAN's, whose self-interaction tends to spread a carrier. The trapped hole's energy is taken from its orbital, as calculated in the same structure without that carrier.", "At a charge of −3, it has 7 O at 2.31 to 2.53 Å, where Zr had 7 O at 2.04 to 2.29 Å. At a charge of −1, it has 8 O at 2.40 to 2.92 Å, where Zr had 7 O at 2.04 to 2.29 Å, and lies 0.4 Å off the site, and one O atom has moved 0.9 Å away from the defect's site, and two O have formed a bond of 1.45 Å.", "The defect's own relaxation in HSE06 gained 0.13 eV at +3, 0.13 eV at +2, 0.11 eV at +1, 0.07 eV at 0, 0.06 eV at −1, 0.02 eV at −2 and 0.02 eV at −3. With self-interaction taken out, the study in r²SCAN traps a hole 1.59 eV from the valence-band top, at a charge of −2. Methods can differ by half an eV or more on such a carrier, even on one structure.", "The following capture's numbers are only for information, and aren't settled, since one of its two states isn't counted as stable. At a charge of −1 the defect can capture an electron from the conduction-band bottom, which frees 3.72 eV. Its luminescence isn't settled, since with the atoms held the charge of −2 didn't stay on the defect, so these numbers are only for information. The atoms then move, by 5.0 amu^½ Å in mass-weighted distance, and give 3.81 eV to phonons, which is more than that, so it gives off no light. Of that relaxation, 0.16 eV is the correction for the cell's size, mostly for the ions' polarisation beyond it. The motion and its forces are only those within the cell. By the forces that set off that motion, the phonons' mean energy is 49 meV, and so the Huang–Rhys factor is 78. The two states' parabolas cross 0.00 eV up, which is the classical barrier to capture without light. Any error in HSE06's gap passes into these energies. This capture is at the level (−1/−2), 1.81 eV above the valence-band top and 3.72 eV below the conduction-band bottom. That isn't among the levels above, since the state at a charge of −2 misses being stable by 0.17 eV where it comes nearest. In that state, with one unpaired electron and 90% of the atoms' spin on two O, it has 7 O at 2.33 to 2.55 Å, where Zr had 7 O at 2.04 to 2.29 Å.", "HSE06 often makes so wide a gap too narrow, by a few tenths of an eV or, in the widest, by over 2 eV, so levels may lie further from one edge or both than is given, and one just inside the true gap may be missed.", "The search didn't go past a charge of +3, at which two O are bonded to each other. Such a state can often take a further hole, so a higher charge may be stable.", "At a charge of +3, some of the holes are in a bond between the host's own O atoms. In HSE06 the lowest such bond that we found in the perfect crystal, calculated likewise, has its own level (+2/0) 0.73 eV above the valence-band top. To move two of the defect's holes into one far away would cost 0.33 eV at +3. The perfect crystal wasn't tried with several such bonds, which may attract each other, so a level at which a second one forms may still be the host's."], "on DD-RSH-CAM": ["Our DFT code then relaxed the perfect cell and ten of the defect's structures in DD-RSH-CAM, on the same lattice. The perfect cell's atoms moved by up to 0.06 Å, which gained 0.20 eV, and the defect's structures were given the same moves beforehand. The valence-band top and the gap of 6.48 eV are DD-RSH-CAM's by our DFT code for the crystal's own cell, whose atoms were relaxed likewise, but on a k-mesh and with its symmetry kept. That widened the gap by 0.08 eV. DD-RSH-CAM's share of exact exchange falls from 100% at short range to 20% at long range, which is the inverse of the crystal's electronic permittivity, and is half way between at 0.3 Å. Where a band edge is made of d levels whose shell isn't full, DD-RSH-CAM's gap can be far too wide: by 1 to 3 eV in the monoxides from MnO to NiO (Liu et al., 2020, J. Phys.: Condens. Matter 32, 015502). In our tests it is 0.7 eV too wide in TiO₂, whose shell is empty, and in LiCoO₂, whose cobalt has no moment, it is 6.5 eV where HSE06 gives 4.2.", "At each structure's end our DFT code searched for a lower electronic state, with the net spin free. The atoms were held in that search, so it can miss a state that is lower only once they have moved. For the states that count it found none more than 0.03 eV lower.", "At a charge of +2 the defect was also relaxed from the structure and spin that it has in HSE06, which gave no clearly lower state that it holds tightly. Last, this hybrid relaxed the defect straight from each supplied structure. At +2 that gave the state that counts, whose gain on relaxing is from there.", "With r²SCAN, VASP also relaxed the states that are stable or nearly so in a larger supercell, of 192 atoms whose images lie 14.4 Å apart, and corrected them likewise. That changed their energies by +0.10 eV at +3, +0.36 eV at +2, +0.22 eV at +1, −0.06 eV at 0, −0.02 eV at −1, −0.06 eV at −2 and −0.08 eV at −3. DD-RSH-CAM wasn't run in that cell, and its energies at those charges are given the same changes. A still larger cell might move a level by up to as much again, either way. Any other charge takes the change of the nearest one that was repeated without a trapped carrier. Where its own hole is spread and not trapped, that state takes the change of the one without it.", "As the Fermi level rises through the gap, the defect's charge goes from +3 to +1, then −1, then −3. (+3/+1) lies 1.58 eV above the valence-band top and 4.89 eV below the conduction-band bottom. It takes more than one electron at once (negative U), and there the charge +2 lies 0.24 eV higher. (+1/−1) lies 1.85 eV above the valence-band top and 4.63 eV below the conduction-band bottom. It takes more than one electron at once, but there the charge 0 lies 0.02 eV higher, so near that a negative U isn't shown. (−1/−3) lies 2.30 eV above the valence-band top and 4.18 eV below the conduction-band bottom. It takes more than one electron at once (negative U), and there the charge −2 lies 0.10 eV higher.", "Counting from the valence-band top, the study from r²SCAN's energies, in HSE06's gap of 5.5 eV, has (+3/+1) at 0.74 eV; (+1/0) at 0.87 eV; (0/−1) at 1.12 eV; (−1/−2) at 1.43 eV; (−2/−3) at 1.59 eV. That puts (+3/+1) 4.75 eV, (+1/0) 4.63 eV, (0/−1) 4.38 eV, (−1/−2) 4.07 eV and (−2/−3) 3.90 eV below HSE06's conduction-band bottom. That study's energy at a charge of −2 isn't plain r²SCAN's, whose self-interaction tends to spread a carrier. The trapped hole's energy is taken from its orbital, as calculated in the same structure without that carrier.", "At a charge of −3, it has 7 O at 2.30 to 2.56 Å, where Zr had 7 O at 2.03 to 2.33 Å.", "The defect's own relaxation in DD-RSH-CAM gained 0.32 eV at +3, 0.34 eV at +2, 0.27 eV at +1, 0.18 eV at 0, 0.15 eV at −1, 0.07 eV at −2 and 0.06 eV at −3. With self-interaction taken out, the study in r²SCAN traps a hole 1.59 eV from the valence-band top, at a charge of −2. Methods can differ by half an eV or more on such a carrier, even on one structure.", "The following capture's numbers are only for information, and aren't settled, since one of its two states isn't counted as stable. At a charge of −1 the defect can capture an electron from the conduction-band bottom, which frees 4.07 eV. Its luminescence isn't settled, since with the atoms held the charge of −2 didn't stay on the defect, so these numbers are only for information. The atoms then move, by 5.1 amu^½ Å in mass-weighted distance, and give 4.00 eV to phonons, so the emission peaks at 0.08 eV. Of that relaxation, 0.13 eV is the correction for the cell's size, mostly for the ions' polarisation beyond it. The motion and its forces are only those within the cell. By the forces that set off that motion, the phonons' mean energy is 28 meV, and so the Huang–Rhys factor is 144. That makes the band 0.78 eV wide at half its height in the cold, and 1.12 eV at 300 K. The two states' parabolas cross 0.00 eV up, which is the classical barrier to capture without light. Any error in DD-RSH-CAM's gap passes into these energies. This capture is at the level (−1/−2), 2.40 eV above the valence-band top and 4.07 eV below the conduction-band bottom. That isn't among the levels above, since the state at a charge of −2 misses being stable by 0.10 eV where it comes nearest. In that state, with one unpaired electron and 68% of the atoms' spin on one O, it has 7 O at 2.32 to 2.54 Å, where Zr had 7 O at 2.03 to 2.33 Å.", "At a charge of +3, some of the holes are in a bond between the host's own O atoms. In DD-RSH-CAM the lowest such bond that we found in the perfect crystal, calculated likewise, has its own level (+2/0) 1.41 eV above the valence-band top. To move two of the defect's holes into one far away would cost 0.36 eV at +3. The perfect crystal wasn't tried with several such bonds, which may attract each other, so a level at which a second one forms may still be the host's."]}, "run_times": ["HSE06 single point, with a search for lower states, in our DFT code, 2 runs (96 atoms): 512 to 2,697 s each on 8 vCPUs (AMD EPYC, Intel Xeon).", "HSE06 relaxation, with a search for lower states, in our DFT code, 10 runs (96 atoms): 405 to 4,581 s each on 8 vCPUs (AMD EPYC, Intel Xeon).", "HSE06 band edges of the host in our DFT code (12 atoms): 16 s on 16 vCPUs (AMD EPYC).", "HSE06 relaxation of the host's own cell in our DFT code (12 atoms): 37 s on 8 vCPUs (AMD EPYC).", "HSE06 band edges of the host in our DFT code (12 atoms): 73 s on 8 vCPUs (Intel Xeon).", "DD-RSH-CAM single point, with a search for lower states, in our DFT code, 2 runs (96 atoms): 825 to 2,970 s each on 8 vCPUs (AMD EPYC, Intel Xeon).", "DD-RSH-CAM relaxation, with a search for lower states, in our DFT code, 10 runs (96 atoms): 855 to 6,291 s each on 8 vCPUs (AMD EPYC, Intel Xeon).", "DD-RSH-CAM band edges of the host in our DFT code (12 atoms): 26 s on 16 vCPUs (AMD EPYC).", "DD-RSH-CAM relaxation of the host's own cell in our DFT code (12 atoms): 79 s on 8 vCPUs (AMD EPYC).", "DD-RSH-CAM band edges of the host in our DFT code (12 atoms): 36 s on 8 vCPUs (AMD EPYC).", "HSE06 relaxation, with a search for lower states, in our DFT code (96 atoms): 33 s on one H100.", "DD-RSH-CAM relaxation, with a search for lower states, in our DFT code (96 atoms): 55 s on one H100.", "HSE06 single point of a reference in our DFT code, 2 runs (1 to 2 atoms): 16 to 41 s each on 8 vCPUs (AMD EPYC).", "r²SCAN single point, with a search for lower states, in our DFT code, 7 runs (96 atoms): 54 to 125 s each on 8 vCPUs (AMD EPYC, Intel Xeon).", "r²SCAN single point of a reference in our DFT code, 2 runs (1 to 2 atoms): 4 to 8 s each on 8 vCPUs (AMD EPYC).", "G₀W₀ of the host in our DFT code (12 atoms): 18 s on 16 vCPUs (AMD EPYC).", "G₀W₀ of a doped supercell in our DFT code, 3 runs (96 atoms): 139 to 208 s each on 16 vCPUs (Intel Xeon)."]}